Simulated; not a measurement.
{"formula": "Li2MoOF5", "space_group": "Cm", "property": "orbital make-up of the electronic states", "method": {"name": "r²SCAN+U (U = 2.7 eV on Mo), with Löwdin's projections of the states", "program": "our DFT code", "known_error": "In our tests on eleven compounds of Cr to Ni, VASP's U, which acts on other orbitals than our DFT code's, gave the d states 1 to 9 points more of the valence edge, in one made the lowest empty state another band's, and moved the d states' centre up by up to 0.4 eV and the anion's p down by up to 0.6 in the five where those were compared, while another choice of orbitals often changes a share by 10 to 60% of itself."}, "notes": ["Our DFT code projects the states on free atoms' orbitals, made orthogonal by Löwdin's method, and our own script averages over energy, so counts and shares are approximate.", "A shell's centre is the mean energy of the middle 80% of its filled states, over all its element's atoms, and its marks are the means around their 10% and 90% points. Its count includes its share of the bonds, so a formally empty shell has one too.", "What a shell has below the lowest energy that is counted, as in the 2s bands of N, O and F, is left out, so its count can be short.", "Energies are from the valence-band top, and states are counted down to −12 eV. A shell may have gaps between its marks, so its centre is a mean and needn't be a level. Weight in a distant band can pull a mark far out, and the centre too.", "The U lowers the filled states of the shell that it acts on and raises the empty ones, so these figures depend on its size.", "The shares of the highest filled and the lowest empty state are means over any states that are degenerate with them. Those within 0.3 eV can differ, since a flatter band nearby can outweigh that state.", "The rest of the states lies in shells that aren't named, such as most elements' outer s, or in no orbital, as between the atoms. Most metals' empty p shells aren't projected on, so their neighbours' counts and shares take in part of that weight.", "The remaining notes are on the crystal's structure and ground state.", "The gap in r²SCAN+U may be too narrow, but a U on Mo or W can also open a gap in a crystal that is really a metal.", "r²SCAN+U can choose the wrong magnetic order, or give one to a crystal that really has none.", "A U can give moments to a compound with one d electron that really has none, as it does the metal SrVO₃, and VO₂, whose ions really pair."], "caution": "The crystal's structure or ground state is in some doubt; see the notes after the results.", "structure": {"cell": {"a": 4.891, "b": 8.585, "c": 4.523, "beta": 90.1}, "sites": [["Li", "4b", 0, 0.1653, 0], ["Mo", "2a", 0.4862, 0, 0.5045], ["O", "2a", 0.2079, 0, 0.7239], ["F", "2a", 0.8247, 0, 0.2364], ["F", "4b", 0.1843, 0.3376, 0.7274], ["F", "4b", 0.3534, 0.1602, 0.2234]], "relaxed_in": "r²SCAN+U (U = 2.7 eV on Mo)", "starting_structure": "a guess, made by putting other elements into another crystal's structure, and relaxing or resizing it with learned potentials"}, "values": {"filled_shells": {"Mo 4d": {"electrons_per_atom": 3.3, "centre_eV": -4.49, "lower_mark_eV": -6.1, "upper_mark_eV": -0.1}, "O 2p": {"electrons_per_atom": 4.6, "centre_eV": -3.42, "lower_mark_eV": -5.6, "upper_mark_eV": -2.4}, "F 2p": {"electrons_per_atom": 5.6, "centre_eV": -3.92, "lower_mark_eV": -5.8, "upper_mark_eV": -2.6}}, "shares_within_0.3_eV_of_the_valence_band_top_percent": {"Mo 4d": 58, "F 2p": 39, "the rest": 3}, "shares_within_0.3_eV_of_the_conduction_band_bottom_percent": {"Mo 4d": 61, "O 2p": 25, "F 2p": 9, "the rest": 5}, "shares_of_the_highest_filled_state_percent": {"Mo 4d": 58, "F 2p": 39, "the rest": 3}, "shares_of_the_lowest_empty_state_percent": {"Mo 4d": 63, "O 2p": 23, "F 2p": 8, "the rest": 6}, "other_spins_edge_below_the_valence_band_top_eV": 2.27, "other_spins_edge_above_the_conduction_band_bottom_eV": 0.62, "top_and_bottom_have_opposite_spins": false}, "ground_state": {"method": "r²SCAN+U", "program": "our DFT code", "energy_above_hull_meV_per_atom": 0, "magnetic_order": "ferromagnetic", "kind_of_order_is_decided_in_this_method": false}, "notes_on_the_results": {"notes": ["The remaining notes are on the crystal's structure and ground state.", "The magnetic order is undecided, since the lowest states are too close to rank with confidence.", "The gap depends on the order: in r²SCAN+U and on the same k-points, another state, with opposed spins and no net moment, has a gap that is 0.07 eV wider.", "The electrons with a U may settle in several states, and this is the lowest that a search found in this cell."]}, "run_times": {"this_property": ["Our DFT code, r²SCAN+U single point with density of states (9 atoms, 6×6×6 k-mesh, 2,028-point k-mesh for the density of states, spin-polarised): 67 s on 16 vCPUs (Intel Xeon)."]}}